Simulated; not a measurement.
{"formula": "CuFeCr4Se4S4", "space_group": "F-43m", "property": "magnetocrystalline anisotropy and orbital moments", "method": {"name": "r²SCAN with spin–orbit coupling, by second variation with a local stand-in for r²SCAN's exchange–correlation kernel in the spins' response", "program": "dft", "known_error": "We haven't tested its orbital moments against measurements."}, "notes": ["The crystal and its order are cubic, so to second order in the coupling no direction is favoured. The fourth-order constant that is left isn't calculated.", "Orbital moments are means over a site's atoms, within atomic spheres, in second variation, and positive where parallel to the atom's spin.", "The finest k-mesh has 64 points, with 149 empty bands and a smearing of 0.05 eV.", "The remaining notes are on the crystal's structure and ground state.", "r²SCAN's large moments can open a gap in a chalcogenide or pnictide of Fe, Co or Ni that is really a metal, as FeSe is, though a real gap may also be over twice as wide.", "r²SCAN can choose the wrong magnetic order, or give one to a crystal that really has none."], "values": {"anisotropy_constant_MJ_per_m3": null, "spin_magnetisation_T": 0.31, "orbital_moments_μB": {"spins along a": {"Cu": 0.01, "Fe": 0.066, "Cr": -0.014, "Se": 0.004}}}, "structure": {"cell": {"a": 10.198}, "sites": [["Cu", "4a", 0, 0, 0], ["Fe", "4c", 0.25, 0.25, 0.25], ["Cr", "16e", 0.6317, 0.6317, 0.6317], ["Se", "16e", 0.3833, 0.3833, 0.3833], ["S", "16e", 0.8662, 0.8662, 0.8662]], "relaxed_in": "r²SCAN", "starting_structure": "a calculated one from the Materials Project"}, "ground_state": {"method": "r²SCAN", "program": "dft", "energy_above_hull_meV_per_atom": 22, "magnetic_order": "ferrimagnetic"}, "notes_on_the_results": {"notes": ["In the calculated order, spins are parallel out to 3.80 Å, and opposed in all of the Cr–Fe pairs at 4.25 Å. The real crystal's pattern can be another.", "Spin–orbit coupling is added to the collinear state by second variation. In r²SCAN the spin moments within atomic spheres are Cu −0.09, Fe −3.47, Cr 2.73, Se −0.14, S −0.11 μB. Without spin–orbit coupling, and on a rough k-mesh, the gap is about 0.3 eV."]}, "run_times": {"this_property": ["r²SCAN single point with force-theorem magnetic anisotropy (14 atoms, 4×4×4 k-mesh, spin-polarised): 97 s on 4 vCPUs (AMD EPYC)."]}}